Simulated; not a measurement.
{"formula": "BaSrNF", "space_group": "R3m", "property": "infrared spectrum", "method": {"name": "r²SCAN, from the harmonic vibrations at Γ and the Born charges", "program": "dft", "known_error": "In our tests of r²SCAN on 200 measured infrared and Raman lines of 41 crystals, half of the frequencies were within 1.6% and nine in ten within 7%, soft ones worst, but no intensity was compared with a measurement."}, "notes": ["By symmetry, the optical modes are 3A1 + 3E, seen in both Raman and infrared spectra.", "Only a few kinds of bond are examined in naming a mode's motion, so it may also stretch others.", "The lines are at their harmonic, transverse frequencies. Stability away from Γ wasn't calculated. Intensities are areas, averaged over directions and for a mole of the formula as it's written. A relative one has the largest as 100. Brackets give the direction of the field that is absorbed. Only the main shares of the kinetic energy are given.", "The remaining notes are on the crystal's structure and ground state.", "The gap in r²SCAN is typically 20 to 30% too narrow, by our tests."], "structure": {"cell": {"a": 3.795, "c": 19.904}, "sites": [["Ba", "3a", 0, 0, 0], ["Sr", "3a", 0, 0, 0.1864], ["N", "3a", 0, 0, 0.5921], ["F", "3a", 0, 0, 0.776]], "relaxed_in": "r²SCAN", "starting_structure": "a calculated one from the Alexandria database"}, "values": {"infrared_active_lines": 6, "strongest_line_cm-1": 236, "its_intensity_km_per_mol": 1918, "total_intensity_km_per_mol": 2906, "highest_polar_longitudinal_frequency_cm-1": 481, "lines": [{"frequency_cm-1": 84, "symmetry": "E (⊥ c)", "relative_intensity": 0, "raman_active": true, "kinetic_energy": "Sr 54%, Ba 43%"}, {"frequency_cm-1": 135, "symmetry": "E (⊥ c)", "relative_intensity": 22, "raman_active": true, "kinetic_energy": "F 88%"}, {"frequency_cm-1": 147, "symmetry": "A1 (∥ c)", "relative_intensity": 16, "raman_active": true, "kinetic_energy": "F 79%, Ba 18%"}, {"frequency_cm-1": 198, "symmetry": "A1 (∥ c)", "relative_intensity": 4, "raman_active": true, "kinetic_energy": "Sr 65%, Ba 27%"}, {"frequency_cm-1": 236, "symmetry": "E (⊥ c)", "relative_intensity": 100, "raman_active": true, "kinetic_energy": "N 94%", "motion": "stretches Ba–N and Sr–N"}, {"frequency_cm-1": 439, "symmetry": "A1 (∥ c)", "relative_intensity": 9, "raman_active": true, "kinetic_energy": "N 91%", "motion": "stretches Ba–N and Sr–N"}]}, "ground_state": {"method": "r²SCAN", "program": "dft", "energy_above_hull_meV_per_atom": 16, "magnetic_order": "none"}, "notes_on_the_results": {"notes": ["The Born charges, as means over directions and each element's atoms, are 2.39 for Ba, 2.32 for Sr, −3.13 for N and −1.57 for F. A line's dipole needn't follow from the mean Born charges, since their principal values run from 1.79 to 2.69 for Ba, from −3.74 to −1.93 for N and from −2.06 to −1.33 for F."]}, "run_times": {"this_property": ["r²SCAN DFPT Γ-point phonons, permittivity and Born charges with their ground state (4 atoms, 196 k-points, further k-points of its own for the field's response): 35 s on 4 vCPUs (AMD EPYC)."]}}